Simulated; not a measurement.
{"material": "amorphous Sn₂₉In₂₈Al₂₅Zn₁₈ oxide", "nominal_atomic_percent": {"Al": 9.78, "In": 10.96, "O": 60.86, "Sn": 11.35, "Zn": 7.05}, "how_its_cells_were_made": "The learned potential PET-MAD-S 1.6 cooled 6 melts of about 98 atoms (starting temperature 3300 to 4200 K) at 73 to 92 K/ps, with its pressure corrected to DFT's, to 45% of their starting temperature, and then to 300 K in a few ps. VASP, in r²SCAN+rVV10 without spin, then relaxed each glass's atoms and volume at 0 K. Springs kept the hot anions from pairing. So fast a quench leaves more disorder than a real glass has, and the composition may really crystallise or unmix.", "cell": "Number 2 of 6. One cell's values scatter about the glass's.", "atoms_in_the_cell": {"Al": 10, "In": 10, "O": 59, "Sn": 11, "Zn": 7}, "structure": {"method": "A learned potential's quench, last relaxed in r²SCAN+rVV10 by our DFT code.", "cubic_cell_side_angstrom": 10.744, "positions_angstrom": {"Al": [[3.7, 6.9, 2.48], [3.71, 5.15, 5.22], [9.73, 1.92, 2.92], [2.81, 0.49, 2.15], [7.72, 0.33, 9.78], [7.6, 8.29, 5.99], [3.98, 1.34, 7.46], [1.33, 6.47, 4.9], [4.96, 9.59, 8.8], [0.87, 4.3, 1.86]], "In": [[1.49, 0.25, 7.99], [6.43, 2.8, 4.46], [5.77, 6.29, 8.01], [8.93, 8.12, 10.24], [1.83, 2.66, 4.89], [6.31, 6.51, 1.02], [3.93, 3.52, 2.41], [3.35, 5.67, 10.47], [3.81, 8.11, 6.37], [6.8, 0.59, 6.93]], "O": [[4.3, 3.57, 9.93], [2.25, 6.25, 8.85], [5.56, 0.96, 5.28], [2.58, 1.71, 6.5], [4.6, 6.09, 6.33], [9.63, 0.59, 1.76], [6.62, 10.21, 8.7], [10.57, 5.73, 1.67], [10.52, 5.56, 4.65], [3.01, 1.93, 1.23], [7.64, 7.02, 7.27], [1.25, 9.38, 9.42], [5.32, 6.08, 10.03], [7.73, 4.51, 5.0], [7.03, 4.59, 8.23], [10.04, 8.7, 1.21], [8.34, 7.8, 4.47], [10.17, 3.27, 1.84], [8.06, 1.95, 9.12], [4.44, 3.72, 4.59], [4.63, 7.99, 8.25], [8.18, 1.81, 5.98], [1.74, 7.48, 6.34], [5.49, 2.31, 2.66], [4.42, 5.43, 1.76], [9.74, 4.29, 9.87], [1.95, 4.26, 0.48], [3.05, 6.35, 4.04], [6.9, 9.98, 2.98], [0.75, 10.1, 6.26], [1.75, 10.1, 1.33], [8.14, 6.16, 10.37], [9.21, 10.17, 9.82], [1.94, 3.79, 3.14], [2.05, 4.76, 5.79], [8.07, 2.25, 3.23], [6.69, 0.58, 0.41], [4.19, 10.33, 7.38], [7.81, 5.65, 2.29], [0.95, 7.88, 3.74], [10.13, 10.27, 4.07], [4.35, 10.48, 2.46], [3.4, 9.27, 4.69], [7.1, 8.43, 0.46], [1.37, 3.28, 8.6], [5.91, 8.73, 5.62], [0.53, 1.48, 10.17], [4.44, 9.58, 10.48], [10.02, 7.18, 8.7], [5.13, 7.9, 2.26], [7.16, 3.62, 0.46], [3.11, 1.09, 9.04], [10.47, 2.2, 4.62], [10.4, 1.2, 7.55], [9.83, 4.2, 7.34], [2.53, 7.28, 1.16], [2.01, 0.75, 3.69], [5.53, 2.11, 7.85], [8.31, 9.86, 6.43]], "Sn": [[8.7, 5.95, 4.06], [10.14, 2.68, 8.81], [2.46, 2.59, 10.17], [0.03, 10.49, 0.35], [6.26, 3.19, 9.43], [8.91, 4.67, 0.88], [5.79, 9.68, 1.26], [1.39, 9.69, 4.42], [9.71, 0.43, 5.81], [5.27, 10.04, 4.23], [8.82, 5.61, 8.4]], "Zn": [[8.82, 9.65, 2.77], [2.67, 8.91, 0.0], [1.09, 7.69, 8.22], [1.72, 4.88, 7.67], [7.04, 1.99, 1.64], [9.25, 3.47, 5.66], [0.65, 7.47, 1.85]]}}, "density": {"method": "The volume that VASP's r²SCAN+rVV10 gave after the learned potential's quench.", "known_error": "It was 4% from the measured density (root mean square) in 45 oxide glasses and dense films.", "g_per_cm3": 5.52}, "thermal_conductivity": {"method": "Calculated by the harmonic theory of Allen and Feldman, in r²SCAN+rVV10 without spin, by our plane-wave PAW DFT code. That relaxed the cell's atoms again at its volume, to 0.003 eV/Å, and found its force constants by perturbation theory, at 500 eV and Γ. They were interpolated to 4×4×4 wavevectors, with the long-ranged forces of the Born charges. A mode's diffusivity sums its couplings to the others by the heat flux, and we gave that sum's delta function a Gaussian's standard deviation of 1.1 meV, which is four spacings of the lower half of the modes. The modes have Bose–Einstein statistics, and the structure is frozen at every temperature. Anharmonicity, the long free paths of sound waves, any electrons' heat and a film's interfaces are left out.", "known_error": "It usually reads low, and it failed its check on films. For about 55 bulk oxide glasses at room temperature, it gave a median 0.8 of the measured value, and 0.65 to 1.1 for eight in ten. About a quarter of those were measured as diffusivities, which we multiplied by our own heat capacities. For 19 oxide and nitride films the median was 0.8 too, but that range was 0.5 to 1.6, and it predicted the changes between one laboratory's films no better than assuming none. In–Zn and In–Ga–Zn oxides read 0.45 to 0.75, and no oxide of Hf or Zr could be checked. Other temperatures are nearly unchecked, and the cold values can be much lower still, as Si₃N₄'s was at 100 K.", "at_300_k_w_per_m_k": 0.728, "along_x_y_and_z_at_300_k_w_per_m_k": [0.778, 0.706, 0.701], "by_temperature_w_per_m_k": {"100 K": 0.417, "150 K": 0.544, "200 K": 0.628, "250 K": 0.687, "300 K": 0.728, "400 K": 0.78, "500 K": 0.809, "600 K": 0.826}}, "dielectric_response": {"method": "Perturbation theory in r²SCAN+rVV10 by our DFT code, on a shifted 2×2×2 mesh, with the ions' part from the harmonic modes at Γ. One soft mode can dominate that part in a cell.", "known_error": "These weren't themselves checked against measurements. In 356 oxide cells both constants were a median 2% above those of a method in VASP, whose static constant erred by about 25% against measured oxides. That one was 1.6 to 1.8 times too high for five of nine films with much La or Zr, and only 0.4 to 0.6 of the four highest measured constants, those of Nb₂O₅, SrTa₂O₆, LaLuO₃ and a bismuth borate.", "electronic_dielectric_constant": 3.77, "static_dielectric_constant": 14.7, "mean_born_charges_e": {"Al": 2.77, "In": 3.21, "O": -2.0, "Sn": 3.93, "Zn": 2.15}}, "run_times": ["r²SCAN+rVV10 relaxation, perturbation theory with a field and Allen–Feldman sums in our DFT code (97 atoms): 485 s on 16 vCPUs (AMD EPYC)."]}